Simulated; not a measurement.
{"formula": "La3Mg2In", "space_group": "P4/mmm", "property": "electric field gradients and quadrupole couplings", "method": {"name": "r²SCAN", "program": "dft", "known_error": "In our tests on 74 crystals, none a known magnet or with a U, 83 quadrupole couplings lay typically 10% from the measured ones, but small ones can be far off, and in four salts with nearly degenerate d orbitals Fe's Mössbauer splittings were mostly 1.6 to 3 times too large."}, "notes": ["The gradients are for atoms at rest. Vzz is the tensor's principal value of largest size. A coupling is the size of eQVzz/h, for the isotope's tabulated quadrupole moment Q (Stone, IAEA, INDC(NDS)-0833, 2021). A site's number counts its element's sites in the structure's order.", "Spin–orbit coupling is left out, which can move the gradients at and beside In. In our tests it moved some heavy elements' by next to nothing, and Bi's in Bi₂Se₃ by over half."], "caution": "Some of these results are doubtful; see the notes after them.", "values": {"sites": {"La1": {"Vzz_1e21_V_per_m2": -1.62, "asymmetry": 0.0, "isotope": "139La", "quadrupole_coupling_size_MHz": 8.06, "highest_NQR_line_MHz": 1.73}, "La2": {"Vzz_1e21_V_per_m2": -0.88, "asymmetry": 0.0, "isotope": "139La", "quadrupole_coupling_size_MHz": 4.38, "highest_NQR_line_MHz": 0.938}, "Mg": {"Vzz_1e21_V_per_m2": 0.33, "asymmetry": 0.0, "isotope": "25Mg", "quadrupole_coupling_size_MHz": 1.59, "highest_NQR_line_MHz": 0.476}, "In": {"Vzz_1e21_V_per_m2": -8.11, "asymmetry": 0.0, "Vzz_axis": "along c", "isotope": "115In", "quadrupole_coupling_size_MHz": 151, "highest_NQR_line_MHz": 25.2}}}, "structure": {"cell": {"a": 3.964, "c": 11.996}, "sites": [["La", "1a", 0, 0, 0], ["La", "2g", 0, 0, 0.3368], ["Mg", "2h", 0.5, 0.5, 0.1644], ["In", "1d", 0.5, 0.5, 0.5]], "relaxed_in": "r²SCAN", "starting_structure": "a calculated one from the Alexandria database"}, "ground_state": {"method": "r²SCAN", "program": "dft", "energy_above_hull_meV_per_atom": 34, "magnetic_order": "ferromagnetic", "kind_of_order_is_decided_in_this_method": false}, "notes_on_the_results": {"notes": ["By Löwdin's projections, In's p orbital along the axis of Vzz holds 0.91 electrons, and the two across it 0.68 each on average. These counts move charge from anions to cations, so they compare only between sites with like neighbours, and to about 0.03 electron. In our tests such counts followed large changes of a gradient, but not always those of about 10%.", "At La1, La2 and Mg, a coarser mesh of k-points may change the gradient by up to a quarter, or by 0.04 × 10²¹ V/m² where it is small.", "The gradients are those of the magnetic state, whose order, uneven filling of the orbitals or slight distortion can give a site a gradient or an asymmetry that the structure's symmetry forbids. Where it makes a site's atoms differ, the largest is given. Vzz runs from −0.88 to −0.81 at La2 and from +0.31 to +0.33 at Mg. An NQR line leaves out the hyperfine field of that order, which would split it.", "The remaining notes are on the crystal's structure and ground state.", "Another structure of this formula, one from Alexandria in space group Cmmm, lies 15 meV per atom below the crystal.", "The magnetic order is undecided, since the lowest states are too close to rank with confidence. DFT often gives a metal weak moments that the real one lacks, so this one's may not be real."]}, "run_times": {"this_property": ["r²SCAN single point with electric field gradients, 2 runs (6 atoms, spin-polarised): 60 s (1,014 k-points) and 1.7 min (2,250 k-points) on 16 vCPUs (Intel Xeon).", "r²SCAN single point (6 atoms, 486 k-points, spin-polarised): 3.6 min on 4 vCPUs (Intel Xeon).", "Together these used 58 vCPU-minutes."]}}